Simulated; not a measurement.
{"material": "amorphous SiO₂/largely crystalline HfO₂ with an oxide layer of 50% Bi and 50% Sc, at 3.6×10¹⁴ cations/cm²", "family": "thinner and thicker dipole layers between amorphous silica and largely crystalline hafnia", "design": {"dopant": "Sc", "codopant": "Bi", "share": 50, "cations": 4}, "added_cations_1e14_per_cm2": {"Bi": 1.81, "Sc": 1.81}, "method": "Learned potentials made this structure. NEP89 quenched the two films, and PET-MAD relaxed them, and then, with every mass set to 25 u, melted the middle of the stack at 5000 K, held it at 3200 K for 4.5 ps, cooled it to 1400 K in 9 ps and then to 100 K, and relaxed it. r²SCAN at 500 eV (PAW, Γ point, dipole correction) then relaxed it for up to 12 steps, towards 0.12 eV/Å. Atoms tagged 0 stayed where the potentials put them, and those tagged 2 moved as one body. The undoped stacks' and crystalline oxides' values were calculated beforehand in the DFT code, with the same PAW files. A threshold shift is the vacuum step of a blank, which is the same stack with a layer of HfO₂, less this stack's. The blank's layer has as many cations as this one. What HSE06 adds to the blank is taken from a blank with eight. No cell was tested for whether bonds still join the silica to the hafnia.", "check_against_measurements": "At this dose the method failed its check. With La, Al and Y, mean shifts from the blank were 0.165 V off, where predicting no shift gives 0.166, though the three came out in the measured order. From the stack with no layer, which wasn't the check's zero, they were 0.05 V off. The measured values were interpolated or scaled from other doses, and the other elements and quantities are unchecked at this one. No measured shift was compared for Bi. Measured with Sc alone, in other stacks: −0.05 V for a whole film of its oxide, with fixed charge taken out (Adachi et al., ECS Transactions 11(4), 157, 2007).", "limits": "There is no silicon channel, gate metal or fixed charge, and the layer was put at the interface by hand. The potentials have no explicit long-range electrostatics. PET-MAD's energies favour large dipoles more than r²SCAN's do, so it probably exaggerates differences between layers. The slab's free faces can set its gap. The melt's height is fixed by an assumed volume for each oxide, which the added thickness mostly repeats.", "note": "This is one small glass. Its step scatters from glass to glass by 0.6 to 1.2 V, depending on the layer, so only the mean of many is a prediction. A state's shares are as the DFT code divides it among the atoms, and another division would give other shares.", "zero_of_the_shifts": "The blank only adds HfO₂ to HfO₂, which should shift nothing, yet its vacuum step lies 0.21 ± 0.05 V from that of the stack with no layer, for an unknown cause. So the zero of these shifts is unsure by about that much, and those from the blank were mostly more negative than the measured ones.", "threshold_shift_of_all_cells_V": {"mean": -0.332, "standard_error": 0.062, "cells": 126, "mean_from_the_stack_with_no_layer": -0.119}, "r2SCAN": {"vacuum_step_hafnia_less_silica_eV": -0.452, "slab_gap_eV": 3.161, "highest_filled_state_shares": {"Si": 0.0, "O": 0.95, "Hf": 0.05, "Sc": 0.0, "Bi": 0.0}, "lowest_empty_state_shares": {"Si": 0.01, "O": 0.43, "Hf": 0.09, "Sc": 0.02, "Bi": 0.44}, "threshold_shift_V": -0.989, "largest_force_left_eV_per_angstrom": 0.27, "dopants": {"Bi": {"effective_coordination_number": 3.33, "oxygen_bond_angstrom": 2.162, "share_of_its_oxygens_on_Si": 0.14, "share_of_its_oxygens_on_Hf": 0.86}, "Sc": {"effective_coordination_number": 4.2, "oxygen_bond_angstrom": 2.012, "share_of_its_oxygens_on_Si": 0.38, "share_of_its_oxygens_on_Hf": 0.75}}, "Si_O_Si_bridges": 41, "oxygens_on_one_Si": 15, "O_O_bonds": 0}, "structure_from_the_learned_potentials": {"cell_angstrom": [10.5, 10.5, 28.0], "elements": "Si Si Si O O Si O Si O O O O O Si O Si O Si O O O Si O O Si O O O O O Si Si Si O Si Si O Si O O O O Si O Si O O O O O Si Si O O O Si Si O O O Si O O Si O O O O O O O O O O Hf O Hf Hf Hf O O Hf O O O O O O Hf Hf O Hf Hf O O Hf Hf O O Hf Hf Hf O O O Hf O Hf O Hf Hf O O O O O Hf O O Hf O O O O O O O O O O Hf O O O O O Hf O O Hf O O O Hf O Sc Sc Bi Bi O O O O O", "tags": "0111111110000101010111011111001000110011111001111100000000010000100101112111222211211221122121221212212121112212111211221111212112112221212222211111111111", "positions_angstrom": [[6.223, 4.49, 6.664], [6.245, 4.183, 9.786], [8.552, 2.39, 10.594], [0.346, 4.908, 15.246], [8.854, 6.544, 11.818], [1.7, 4.857, 10.941], [1.012, 4.957, 9.48], [10.378, 6.673, 12.33], [0.495, 7.774, 11.32], [4.187, 0.811, 6.014], [7.568, 8.087, 6.115], [6.368, 3.982, 8.192], [7.666, 4.291, 5.916], [3.587, 7.361, 11.5], [9.73, 7.758, 7.596], [8.279, 3.499, 16.634], [4.166, 2.169, 8.208], [7.804, 0.168, 12.287], [9.373, 4.705, 7.851], [8.765, 1.47, 11.923], [7.48, 6.935, 16.531], [1.558, 10.064, 17.962], [4.89, 8.663, 6.469], [0.899, 10.458, 11.234], [7.893, 7.723, 12.389], [6.654, 5.703, 10.049], [6.754, 7.932, 11.289], [6.962, 0.028, 10.878], [3.679, 10.112, 8.307], [10.27, 10.38, 7.324], [7.496, 0.166, 9.356], [9.988, 9.17, 8.338], [6.169, 7.696, 6.924], [6.127, 0.39, 8.489], [6.141, 7.214, 9.99], [3.9, 2.753, 11.133], [9.416, 6.224, 5.567], [9.2, 7.764, 6.062], [9.777, 3.368, 10.25], [2.356, 3.368, 11.127], [4.061, 7.451, 13.032], [0.624, 5.212, 12.17], [1.239, 9.032, 10.592], [8.571, 9.499, 9.015], [10.389, 3.931, 8.863], [4.578, 7.352, 10.238], [8.388, 1.507, 9.245], [7.196, 3.26, 10.719], [4.213, 2.517, 12.675], [0.633, 10.331, 14.083], [9.216, 4.729, 6.22], [3.746, 9.859, 6.687], [6.428, 7.874, 8.548], [5.076, 3.48, 6.059], [2.205, 9.547, 6.146], [0.645, 10.102, 5.991], [0.906, 2.618, 6.321], [0.977, 9.071, 8.958], [0.717, 1.18, 5.519], [4.76, 3.87, 10.345], [3.995, 2.358, 6.588], [5.842, 6.102, 6.626], [2.51, 2.918, 6.195], [4.596, 0.791, 8.97], [4.166, 1.231, 10.482], [0.59, 2.769, 7.941], [10.373, 3.712, 5.645], [2.764, 8.764, 11.175], [10.183, 8.895, 5.296], [7.463, 7.19, 13.867], [8.575, 9.394, 15.599], [2.769, 6.01, 11.193], [9.831, 4.78, 20.882], [7.9, 0.939, 19.003], [8.959, 5.939, 15.407], [2.066, 8.207, 15.23], [1.082, 0.645, 21.175], [6.331, 8.554, 22.272], [2.827, 3.307, 22.274], [6.331, 10.028, 20.883], [4.485, 0.809, 18.893], [8.489, 0.178, 17.215], [6.33, 2.055, 20.689], [9.343, 4.633, 17.196], [1.066, 8.681, 18.882], [4.579, 2.011, 22.647], [1.081, 2.016, 22.647], [1.209, 3.534, 18.738], [6.16, 1.956, 18.567], [9.831, 3.309, 22.275], [2.832, 10.03, 20.889], [9.829, 7.674, 18.629], [6.328, 3.306, 22.274], [5.156, 2.88, 15.52], [1.081, 7.264, 22.648], [9.834, 8.558, 22.276], [4.329, 10.386, 16.657], [2.831, 2.058, 20.689], [1.285, 0.703, 19.102], [4.581, 0.644, 21.174], [4.578, 5.892, 21.168], [3.672, 7.022, 15.001], [6.334, 7.304, 20.685], [4.702, 6.645, 18.903], [8.077, 2.011, 22.646], [0.191, 8.799, 15.24], [6.989, 3.502, 17.608], [2.642, 2.247, 18.522], [8.082, 7.261, 22.641], [1.08, 5.897, 21.172], [6.688, 7.186, 18.417], [1.077, 4.458, 22.701], [6.345, 0.463, 16.945], [8.877, 1.993, 16.508], [10.197, 7.12, 16.693], [4.579, 4.452, 22.695], [0.906, 4.865, 17.361], [8.191, 6.206, 19.072], [9.837, 2.06, 20.691], [2.832, 8.556, 22.274], [2.45, 0.771, 17.035], [0.13, 9.944, 17.031], [3.204, 5.066, 14.52], [8.088, 8.76, 18.386], [8.079, 4.453, 22.697], [5.122, 6.021, 15.966], [9.833, 10.03, 20.888], [4.968, 8.599, 15.932], [2.316, 3.458, 16.455], [6.33, 4.778, 20.882], [2.776, 7.298, 18.586], [4.391, 3.338, 18.26], [4.582, 7.259, 22.641], [2.83, 7.307, 20.688], [9.842, 7.31, 20.688], [3.039, 9.117, 17.748], [8.08, 5.892, 21.17], [0.971, 6.186, 18.993], [2.828, 4.78, 20.886], [8.081, 0.642, 21.174], [4.583, 9.701, 22.699], [8.079, 9.702, 22.7], [1.083, 9.706, 22.704], [4.296, 4.318, 16.44], [8.561, 9.222, 12.518], [5.343, 1.667, 14.054], [6.878, 8.42, 15.3], [2.241, 0.174, 12.914], [1.718, 3.667, 14.374], [7.992, 4.229, 15.188], [10.216, 7.151, 13.9], [4.025, 0.387, 14.765], [2.654, 6.059, 17.011], [6.848, 0.432, 13.532]]}, "structure_after_r2SCAN": {"cell_angstrom": [10.5, 10.5, 28.0], "elements": "Si Si Si O O Si O Si O O O O O Si O Si O Si O O O Si O O Si O O O O O Si Si Si O Si Si O Si O O O O Si O Si O O O O O Si Si O O O Si Si O O O Si O O Si O O O O O O O O O O Hf O Hf Hf Hf O O Hf O O O O O O Hf Hf O Hf Hf O O Hf Hf O O Hf Hf Hf O O O Hf O Hf O Hf Hf O O O O O Hf O O Hf O O O O O O O O O O Hf O O O O O Hf O O Hf O O O Hf O Sc Sc Bi Bi O O O O O", "tags": "0111111110000101010111011111001000110011111001111100000000010000100101112111222211211221122121221212212121112212111211221111212112112221212222211111111111", "positions_angstrom": [[6.223, 4.49, 6.664], [6.254, 4.194, 9.781], [8.536, 2.408, 10.588], [0.38, 5.104, 15.046], [8.858, 6.566, 11.74], [1.712, 4.825, 10.956], [1.049, 4.934, 9.478], [10.394, 6.68, 12.232], [0.567, 7.647, 11.155], [4.187, 0.811, 6.014], [7.568, 8.087, 6.115], [6.368, 3.982, 8.192], [7.666, 4.291, 5.916], [3.658, 7.279, 11.514], [9.73, 7.758, 7.596], [8.137, 3.926, 16.384], [4.166, 2.169, 8.208], [7.82, 0.189, 12.228], [9.373, 4.705, 7.851], [8.72, 1.534, 11.954], [7.478, 7.418, 16.177], [1.388, 10.48, 17.711], [4.89, 8.663, 6.469], [1.023, 10.294, 11.352], [7.959, 7.822, 12.227], [6.815, 5.676, 10.02], [6.801, 8.017, 11.153], [6.947, 0.09, 10.853], [3.679, 10.112, 8.307], [10.27, 10.38, 7.324], [7.503, 0.178, 9.336], [9.988, 9.17, 8.338], [6.169, 7.696, 6.924], [6.127, 0.39, 8.489], [6.195, 7.146, 9.957], [3.934, 2.778, 11.112], [9.416, 6.224, 5.567], [9.2, 7.764, 6.062], [9.749, 3.398, 10.244], [2.369, 3.333, 11.124], [4.171, 7.58, 13.023], [0.577, 5.181, 12.135], [1.332, 8.962, 10.56], [8.571, 9.499, 9.015], [10.389, 3.931, 8.863], [4.649, 7.042, 10.273], [8.412, 1.511, 9.244], [7.152, 3.223, 10.709], [4.352, 2.61, 12.636], [0.612, 10.798, 14.028], [9.216, 4.729, 6.22], [3.746, 9.859, 6.687], [6.428, 7.874, 8.548], [5.076, 3.48, 6.059], [2.205, 9.547, 6.146], [0.645, 10.102, 5.991], [0.906, 2.618, 6.321], [0.977, 9.071, 8.958], [0.717, 1.18, 5.519], [4.753, 3.923, 10.306], [3.995, 2.358, 6.588], [5.842, 6.102, 6.626], [2.51, 2.918, 6.195], [4.596, 0.791, 8.97], [4.194, 1.254, 10.478], [0.59, 2.769, 7.941], [10.373, 3.712, 5.645], [2.872, 8.605, 10.977], [10.183, 8.895, 5.296], [7.447, 7.467, 13.716], [8.583, 9.798, 15.292], [2.808, 5.905, 11.408], [9.619, 5.235, 20.621], [7.787, 1.385, 18.756], [8.859, 6.353, 15.159], [2.126, 8.67, 14.622], [0.87, 1.1, 20.914], [6.119, 9.008, 22.011], [2.615, 3.762, 22.013], [6.119, 10.482, 20.622], [4.417, 1.151, 18.596], [8.39, 0.558, 17.002], [6.118, 2.51, 20.428], [9.212, 5.053, 16.949], [0.808, 9.101, 18.603], [4.367, 2.465, 22.386], [0.869, 2.47, 22.386], [0.978, 3.918, 18.448], [6.06, 2.355, 18.338], [9.619, 3.764, 22.013], [2.62, 10.485, 20.627], [9.528, 8.01, 18.356], [6.116, 3.76, 22.013], [5.103, 2.99, 15.452], [0.869, 7.718, 22.387], [9.622, 9.013, 22.015], [4.274, 10.724, 16.612], [2.619, 2.512, 20.428], [1.111, 1.136, 18.828], [4.369, 1.098, 20.913], [4.366, 6.347, 20.906], [3.691, 7.304, 15.054], [6.122, 7.758, 20.424], [4.417, 7.042, 18.711], [7.865, 2.465, 22.384], [0.066, 9.212, 14.996], [6.772, 3.968, 17.3], [2.452, 2.687, 18.278], [7.87, 7.715, 22.38], [0.868, 6.352, 20.91], [6.326, 7.503, 17.89], [0.865, 4.912, 22.44], [6.313, 0.818, 16.669], [8.694, 2.414, 16.296], [10.152, 7.5, 16.426], [4.367, 4.906, 22.434], [0.79, 5.29, 17.094], [7.886, 6.672, 18.747], [9.625, 2.514, 20.43], [2.62, 9.011, 22.013], [2.37, 1.182, 16.803], [0.041, 10.394, 16.714], [3.469, 5.355, 14.553], [7.933, 9.199, 18.009], [7.867, 4.908, 22.436], [5.195, 6.374, 16.28], [9.621, 10.485, 20.626], [5.048, 8.851, 16.059], [2.424, 3.915, 16.405], [6.118, 5.232, 20.621], [2.515, 7.732, 18.383], [4.309, 3.696, 18.224], [4.37, 7.713, 22.38], [2.618, 7.762, 20.426], [9.63, 7.764, 20.427], [2.826, 9.497, 17.479], [7.868, 6.347, 20.909], [0.792, 6.581, 18.733], [2.616, 5.234, 20.624], [7.869, 1.097, 20.913], [4.371, 10.155, 22.438], [7.867, 10.157, 22.439], [0.871, 10.16, 22.443], [4.485, 4.534, 16.398], [8.688, 9.299, 12.323], [5.462, 1.781, 14.007], [6.84, 8.968, 14.946], [2.399, -0.148, 13.098], [1.903, 3.942, 14.295], [7.875, 4.635, 14.932], [10.217, 7.35, 13.727], [4.117, 0.541, 14.671], [2.441, 6.666, 16.662], [6.803, 0.235, 13.486]]}, "run_times": ["melt and quench of 2 cells with the learned potential PET-MAD, 64 runs (154 atoms): 2,175 to 4,203 s each on 4 vCPUs (AMD EPYC, Intel Xeon).", "r²SCAN relaxation, 128 runs (154 atoms): 75 to 1,168 s each on 16 vCPUs (AMD EPYC, Intel Xeon).", "HSE06 single point, 4 runs (154 atoms): 345 to 671 s each on 16 vCPUs (AMD EPYC, Intel Xeon)."]}